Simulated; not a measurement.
{"formula": "CeCoH6", "space_group": "R-3m", "property": "electric field gradients and quadrupole couplings", "method": {"name": "r²SCAN", "program": "dft", "known_error": "In our tests on 74 crystals, none a known magnet or with a U, 83 quadrupole couplings lay typically 10% from the measured ones, but small ones can be far off, and in four salts with nearly degenerate d orbitals Fe's Mössbauer splittings were mostly 1.6 to 3 times too large."}, "notes": ["The gradients are for atoms at rest. Vzz is the tensor's principal value of largest size. A coupling is the size of eQVzz/h, for the isotope's tabulated quadrupole moment Q (Stone, IAEA, INDC(NDS)-0833, 2021).", "Spin–orbit coupling is left out, which can move the gradients at and beside Ce. In our tests it moved some heavy elements' by next to nothing, and Bi's in Bi₂Se₃ by over half.", "The gradients are those of the magnetic state, whose order, uneven filling of the orbitals or slight distortion can give a site a gradient or an asymmetry that the structure's symmetry forbids. Where it makes a site's atoms differ, the largest is given. An NQR line leaves out the hyperfine field of that order, which would split it.", "Our tests had no ²H.", "The remaining notes are on the crystal's structure and ground state.", "r²SCAN leaves the 4f electron of trivalent Ce at the Fermi level, which can make an insulator a metal. A partly filled 4f shell has several states in r²SCAN, and a calculation can end in one that is up to 0.1 eV per atom above the lowest.", "Beside the open 4f shell of trivalent Ce, Eu or Yb, the gap in r²SCAN usually opens at the 4f levels, and was 4 to 8 times too narrow in our tests on five oxides.", "r²SCAN can choose the wrong magnetic order, or give one to a crystal that really has none."], "caution": "The crystal's structure or ground state is in some doubt; see the notes after the results.", "values": {"sites": {"Ce": {"Vzz_1e21_V_per_m2": null}, "Co": {"Vzz_1e21_V_per_m2": -2.21, "asymmetry": 0.0, "Vzz_axis": "along c", "isotope": "59Co", "quadrupole_coupling_size_MHz": 22.5, "highest_NQR_line_MHz": 4.81}, "H": {"Vzz_1e21_V_per_m2": 1.06, "asymmetry": 0.37, "isotope": "2H", "quadrupole_coupling_size_MHz": 0.073, "highest_NQR_line_MHz": 0.062}}}, "structure": {"cell": {"a": 4.479, "c": 11.233}, "sites": [["Ce", "3a", 0, 0, 0], ["Co", "3b", 0, 0, 0.5], ["H", "18h", 0.1697, 0.8303, 0.2402]], "relaxed_in": "r²SCAN", "starting_structure": "a calculated one from the Alexandria database"}, "ground_state": {"method": "r²SCAN", "program": "dft", "energy_above_hull_meV_per_atom": 0, "magnetic_order": "ferromagnetic", "kind_of_order_is_decided_in_this_method": false}, "notes_on_the_results": {"notes": ["In 10²¹ V/m², Vzz comes out as +8.81 (asymmetry 0.00) at Ce. That isn't given as a value, since the f shell may be partly filled, and this calculation can't be relied on for which of its orbitals are filled.", "By Löwdin's projections, Co's d orbitals hold 7.89 electrons, and dxy + dx²−y² − (dxz + dyz)/2 − dz² is −0.07, with z along the axis of Vzz. These counts move charge from anions to cations, so they compare only between sites with like neighbours, and to about 0.03 electron. A positive imbalance makes Vzz more positive, but uneven p orbitals, which aren't counted, often outweigh it.", "The remaining notes are on the crystal's structure and ground state.", "The magnetic order is undecided, since the lowest states are too close to rank with confidence.", "The gap depends on the order: in r²SCAN and on the same k-points, another state, with opposed spins and no net moment, has a gap that is 0.07 eV wider."]}, "run_times": {"this_property": ["r²SCAN single point with electric field gradients (8 atoms, 784 k-points, spin-polarised): 45 s on 4 vCPUs (Intel Xeon).", "r²SCAN single point (8 atoms, 784 k-points, spin-polarised): 45 s on 4 vCPUs (Intel Xeon).", "Together these used 6.0 vCPU-minutes."]}}